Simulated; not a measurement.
{"step": "SiH2Cl* → SiHCl* + H*", "face": "tetragonal WSi₂(112)", "about": "Part of a network of reactions for the thermal atomic layer deposition of WSi2 on itself. The slab was cut from the crystal at rev-vdW-DF2's lattice (a = 3.226, c = 7.858 Å), and is 8.4 Å thick, with its lowest 57% of atoms held and Si outermost. In rev-vdW-DF2 it had the lowest surface energy of 19 endings of 9 low-index faces that aren't polar, each in its smallest cell, at chemical potentials midway between those of the film's equilibria with its two neighbouring solids. In rev-vdW-DF2's tests of this slab with Cl, CO and an adatom, a finer k-mesh than the energies' moved an energy of adsorption by up to 0.005 eV (0.3%), a wider cell (where the site was the same) by 0.04 eV (2.4%), and more held layers by 0.09 eV (5.5%), where the percentages are of those energies' mean size. Its outer atoms shift off their symmetric places, in patterns that lie within 0.02 eV a cell of one another. The film is taken to be this form of the crystal, though it may grow in another, or be amorphous.", "method": "Plane-wave PAW DFT in our DFT code. rev-vdW-DF2 made the structures and vibrations, from starts that learned potentials proposed, and r²SCAN+rVV10, optB88-vdW and RPBE are single points on those structures. optB88-vdW is close kin to rev-vdW-DF2, so their agreement shows little, and RPBE has no dispersion, so it binds large fragments too weakly. A star marks what is adsorbed. Each fragment is alone in its cell on a clean face, where a film that grows is crowded and rough. Energies are electronic, with no zero-point energy unless they say so. The slab is W24Si60, with its lowest 48 atoms held, in a cell of 1.24 nm² by 25 Å, with a dipole correction. Its k-mesh is 2×2 shifted for structures and 3×3 for energies, which are extrapolated from a Gaussian smearing of 0.2 eV. Each energy had a search for lower electronic states. rev-vdW-DF2's also tested for a magnet, and the other methods have spin only where it found one. Wavenumbers are with the slab held still, so by the reduced mass the stretch of a bond to one of its atoms is too low, by up to about half where that atom is much the lighter. Reactants and products are each at their lowest found, and apart, from runs that aren't among those timed here. Atoms count as bonded within 1.22 times the sum of their covalent radii plus 0.1 Å, and hollows of different stacking aren't told apart.", "search": "The learned potential PET-MAD began 18 scans and 40 guesses with the bonds half made, and refined the lowest, which it also tried at 24 other places. Another learned potential climbed from 32 copies of the lowest tops. DFT tried 3 of the lowest paths, and a lower one may exist. Moves between sites and conformers are taken to be faster than the step. One calculator jumped between all these structures, which is the likely cause of any warning on its trajectory's energy.", "known_errors": ["Against 15 barriers of small molecules on Ru, Rh, Ir and NiAl, derived from measurements (three are those of functionals that match molecular beams, one of them RPBE), the mean absolute error was 0.41 eV (46% of the mean size) in rev-vdW-DF2, 0.50 (55%) in r²SCAN+rVV10, 0.35 (39%) in optB88-vdW and 0.16 (18%) in RPBE. On average rev-vdW-DF2 put the 7 from the gas 0.56 eV (77%) too low, the 5 splittings on the surface 0.29 eV (31%) too low and the 3 recombinations 0.28 eV (22%) too high. In rev-vdW-DF2, 29 differences between them of over 0.2 eV (0.87 on average) were 58% off, and 86% had the right sign. So rev-vdW-DF2 missed our pass mark (0.2 eV and 25%, with differences under 50% off and 85% right in sign). RPBE met it. Trends between faces are barely tested. No measured case had a halogen, a precursor or a large ligand, or was on Mo or a silicide.", "A random 162 steps were searched again on PET-MAD alone, about three times as hard and from another seed. In rev-vdW-DF2 its top was over 0.1 eV lower (about 14% of a typical barrier) in 24, and that much higher in 11. Only 10 of the lower ones were converged saddles that lead to the products, and those were at most 0.5 eV lower.", "As a test of the program alone, VASP made r²SCAN+rVV10 single points on the same structures for 1099 steps of smaller fragments without spin. Its barriers differed from our DFT code's by a mean 0.004 eV (0.6% of their mean size), and by at most 0.03."], "outcome": "The top is a saddle that was converged on DFT's forces, with a negative curvature along its mode. DFT relaxations from its two sides gave the structures before and after it. Those could stop at 0.05 eV/Å, so either may be a shelf and no true minimum.", "top_above_the_reactants_eV": {"rev-vdW-DF2": 0.5, "r²SCAN+rVV10": 0.57, "optB88-vdW": 0.57, "RPBE": 0.59, "range": "0.09 eV, 16% of their mean size (0.07 eV without RPBE)"}, "reaction_energy_eV": {"rev-vdW-DF2": -0.41, "r²SCAN+rVV10": -0.52, "optB88-vdW": -0.33, "RPBE": -0.25, "range": "0.27 eV, 72% of their mean size (0.19 eV without RPBE)", "signs": "agree"}, "rates": {"about": "By transition-state theory, at kT/h over the highest in free energy of the top and the two sides, with no tunnelling, diffusion or count of equivalent paths. Where two fragments meet, a constant is per site, and is to be multiplied by both coverages. The adsorbate's atoms vibrate harmonically on a rigid slab, with imaginary modes and those under 50 cm⁻¹ raised to that, which understates the entropy of what is loosely bound.", "°C": [200, 300, 400], "forward": {"rev-vdW-DF2_zero_point_change_to_the_top_eV": -0.06, "rev-vdW-DF2_prefactor_over_the_top_at_300_°C_per_s": "6.7e+11", "log10_rate_constant_per_s": {"rev-vdW-DF2": [7.1, 7.9, 8.5], "r²SCAN+rVV10": [6.4, 7.3, 8.0], "optB88-vdW": [6.4, 7.4, 8.0], "RPBE": [6.1, 7.1, 7.8], "range": [1.0, 0.8, 0.7], "range_without_RPBE": [0.7, 0.6, 0.5]}}, "backward": {"rev-vdW-DF2_zero_point_change_to_the_top_eV": -0.04, "rev-vdW-DF2_prefactor_over_the_top_at_300_°C_per_s": "3.2e+12", "log10_rate_constant_per_s": {"rev-vdW-DF2": [3.2, 4.9, 6.0], "r²SCAN+rVV10": [1.3, 3.2, 4.6], "optB88-vdW": [3.4, 5.0, 6.1], "RPBE": [3.9, 5.4, 6.5], "range": [2.6, 2.2, 1.9], "range_without_RPBE": [2.1, 1.8, 1.5]}}}, "in_rev-vdW-DF2": {"apart": {"SiH2Cl*": "Si to 1 Si", "H*": "H to 1 Si", "SiHCl*": "Si to 1 Si and 1 W"}, "along_the_path": {"before": {"eV_against_the_top_on_the_structures_mesh": -0.53, "parting_Si1–H3_Å": 1.49, "bonded": "Si to 1 Si"}, "top": {"eV_against_the_top_on_the_structures_mesh": 0.0, "parting_Si1–H3_Å": 1.62, "bonded": "Si to 2 Si"}, "after": {"eV_against_the_top_on_the_structures_mesh": -0.74, "parting_Si1–H3_Å": 3.47, "bonded": "Si to 2 Si; H to 1 Si"}}, "at_the_top": {"bonds_to_the_slab_Å": {"Si1–Si(s)": [2.37, 2.75]}, "own_bonds_Å": {"Si1–H2": 1.5, "Si1–H3": 1.62, "Si1–Cl4": 2.1}, "bader_charge_e": -0.21, "bader_charges_e": {"Si1": 1.72, "H2": -0.61, "H3": -0.57, "Cl4": -0.74}, "work_function_eV": {"clean": 4.63, "with_it": 4.79}, "largest_move_of_a_slab_atom_Å": 0.16, "wavenumbers_cm-1": "72i 36 100 153 272 462 468 648 810 907 1166 2106", "structure_Å": "Si1 0.00 0.00 1.83; H2 -0.91 -0.74 2.76; H3 1.16 -1.09 1.52; Cl4 1.23 1.30 2.92; Si(s) -0.67 -1.22 -0.54; Si(s) -1.15 1.23 0.16"}}, "run_times": ["a search for a fragment's poses with the learned potential PET-MAD (88 atoms): 281 s on 16 vCPUs (AMD EPYC).", "a search for a step's saddles with the learned potential PET-MAD (88 atoms): 1,500 s on 16 vCPUs (AMD EPYC).", "rev-vdW-DF2 search for a saddle and its ends in our DFT code, with the learned potential PET-MAD choosing the steps (88 atoms): 1,288 s on 16 vCPUs (AMD EPYC).", "rev-vdW-DF2 relaxation of a slab in our DFT code (84 atoms): 26 s on 16 vCPUs (AMD EPYC).", "rev-vdW-DF2 single point on a slab in our DFT code, with a search for lower electronic states, 3 runs (84 to 88 atoms): 16 to 275 s each on 16 vCPUs (AMD EPYC).", "r²SCAN+rVV10 single point on a slab in our DFT code, with a search for lower electronic states, 2 runs (84 to 88 atoms): 82 to 161 s each on 16 vCPUs (AMD EPYC).", "optB88-vdW single point on a slab in our DFT code, with a search for lower electronic states, 2 runs (84 to 88 atoms): 29 to 50 s each on 16 vCPUs (AMD EPYC).", "RPBE single point on a slab in our DFT code, with a search for lower electronic states, 2 runs (84 to 88 atoms): 19 to 32 s each on 16 vCPUs (AMD EPYC).", "searches for saddles and their ends with a learned potential, and not DFT (88 atoms): 33 s on one shared H100.", "rev-vdW-DF2 force constants of an adsorbate by finite differences in our DFT code (88 atoms): 335 s on 16 vCPUs (AMD EPYC)."]}